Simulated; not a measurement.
{"property": "binding energies and charge levels of a defect pair", "host": "wurtzite GaN", "formula": "GaN", "space_group": "P6_3mc", "defect": "O on a site of N next to Sn on a site of Ga", "symbol": "O_N–Sn_Ga", "method": "The defects' values and the gaps are calculated by DFT, and not measured. The main ones are the hybrid HSE06's, with r²SCAN's beside them where those were obtained. The program is the DFT code, a plane-wave PAW code, at 420 eV, with one mean-value k-point in each supercell. In every functional the cell is held at r²SCAN's lattice, and the host's sites and the distances between them are r²SCAN's. At each charge r²SCAN relaxed many starts in the small cell (sites, bonds made or broken, spins and random moves), and the best of those in the main cell. HSE06 then relaxed the best few at the charges that might be stable, with further starts where a carrier might settle on one atom. Charged cells have Kumagai and Oba's correction (Phys. Rev. B 89, 195205), by our own code, with the static permittivity. Band edges are the perfect crystal's in the same functional, a hybrid's from a coarse mesh plus r²SCAN's change to a fine one, and they aren't shifted to the measured gap. As a check of the size, r²SCAN's lowest structures were relaxed again in the large cell. There is no spin–orbit coupling, dispersion term or vibrational energy. Each run's spin is collinear and fixed. Open shells with no net spin were tried only on dangling bonds in a covalent crystal, or where some moments had turned over by themselves. Holes on separate anions were mostly tried only with parallel spins, so their net spin is undecided.", "known_error": "Against 60 measured levels of pairs, most of them in Si and none a deep one in an oxide, this method's HSE06 missed by 0.09 eV on average and by at most 0.42, so close levels or spins may be in the wrong order, and 14 of the 60 came out metastable or at or beyond a band's edge. Against 18 measured binding energies HSE06 missed by 0.21 eV on average and by at most 0.74, nearly always binding too strongly. Other functionals' values weren't checked against measurements. Levels in wide-gap oxides and nitrides are probably less sure, since they move with the share of exact exchange. The large cell moved about 95% of r²SCAN's levels and bindings by 0.09 eV or less, though it tends to move a layered host's further. Searching 61 defects again, with three times the random moves, found a lower state in HSE06 for 5 of them, by 0.2 to 0.5 eV, and at 7 of 183 stable charges.", "definitions": "The two parts are nearest neighbours of their kinds of site, and an interstitial lies beside its partner or on an atom beside it. A binding energy is the separate parts' energy less the pair's, so it's positive where they attract. At a fixed charge the parts share it in the cheapest way that their counted states allow, which may leave a hole (h⁺) or an electron (e⁻) to the crystal. At a given Fermi level each has its own stable charge, and electrons come and go at that level. A neutral defect is the lowest of its neutral state and its charged ones with their carriers given to the crystal, at the band's edge or self-trapped. Each charge has the lowest sites, shape and spin that were found for it, so a level may join states on unlike sites. Levels are thermodynamic. Stable charges, structures and unlabelled values are HSE06's. A level at or just beyond an edge is of a localised state, and may lie inside the real gap, above all where HSE06's is too narrow. Another functional's values are for the same charges, from its own valence band, and may lie outside its own gap. They're left out where no such state was obtained in it, or its lowest isn't counted. A state isn't counted if a carrier has over 30% of its weight spread on the far half of the atoms, so shallow, hydrogen-like levels are missing, and such a donor or acceptor shows as charged across the gap. Nor is one in which the host breaks down at an extreme charge, by joining its anions with more holes than the parts bring or by further atoms leaving their sites, though most that have a milder charge's shape do count, as do most pairs with v_O at +2. Such states weren't searched in full. A state's energy is its cell's less the perfect cell's, with its electrons exchanged at the valence band's top and no reservoir for its atoms. Its nearest atoms are in Å from its middle. An atom's moment is the spin in its share of the cell, which can be a neighbour's dangling bond's. A small v is a vacancy.", "notes_with_values_in_HSE06_unless_they_name_another_method": [], "band_gap_eV": {"HSE06": 3.2, "r2SCAN": 2.35}, "binding_energies": {"at_fixed_charge": [{"reaction": "O_N(+1) + Sn_Ga(+1) → O_N–Sn_Ga(+2)", "binding_eV": {"HSE06": -0.73, "r2SCAN": -0.7, "r2SCAN_in_the_large_cell": -0.69}}, {"reaction": "O_N(+1) + Sn_Ga(+1) + 2 e⁻ → O_N–Sn_Ga(0)", "binding_eV": {"HSE06": 0.77}}], "by_fermi_level_in_HSE06": [{"fermi_level": "the valence band's top", "reaction": "O_N(+1) + Sn_Ga(+1) → O_N–Sn_Ga(+2)", "binding_eV": {"HSE06": -0.73}}, {"fermi_level": "mid-gap", "reaction": "O_N(+1) + Sn_Ga(+1) → O_N–Sn_Ga(+2)", "binding_eV": {"HSE06": -0.73}}, {"fermi_level": "the conduction band's bottom", "reaction": "O_N(+1) + Sn_Ga(+1) + 2 e⁻ → O_N–Sn_Ga(0)", "binding_eV": {"HSE06": 0.77}}], "between_neutral_defects_in_HSE06": {"binding_eV": {"HSE06": 0.77}, "with_their_carriers_in_the_crystal": ["O_N(+1)", "Sn_Ga(+1)"]}, "further_apart_in_r2SCAN": {"charge": 2, "about": "Some pairings beyond nearest neighbours, on the nearest pair's kinds of site, each relaxed once at its spin, with no search. A negative energy means that it's bound more strongly.", "pairings": [{"sites_apart_Å": 3.23, "energy_above_the_nearest_pair_eV": {"r2SCAN": -0.25}}, {"sites_apart_Å": 3.73, "energy_above_the_nearest_pair_eV": {"r2SCAN": -0.32}}, {"sites_apart_Å": 3.74, "energy_above_the_nearest_pair_eV": {"r2SCAN": -0.33}}, {"sites_apart_Å": 4.54, "energy_above_the_nearest_pair_eV": {"r2SCAN": -0.38}}]}}, "stable_charges_in_HSE06": [2, 0], "charge_transition_levels": [{"transition": "(+2/0)", "above_valence_band_eV": {"HSE06": 2.45, "r2SCAN": 1.88, "r2SCAN_in_the_large_cell": 1.88}, "below_conduction_band_in_HSE06_eV": 0.75}], "levels_of_metastable_charges_between": [{"transition": "(+2/+1)", "above_valence_band_eV": {"HSE06": 2.53, "r2SCAN": 1.92}, "below_conduction_band_in_HSE06_eV": 0.67}, {"transition": "(+1/0)", "above_valence_band_eV": {"HSE06": 2.36, "r2SCAN": 1.83}, "below_conduction_band_in_HSE06_eV": 0.83}], "parts_alone": {"O_N": {"stable_charges_in_HSE06": [1], "charge_transition_levels": []}, "Sn_Ga": {"stable_charges_in_HSE06": [1], "charge_transition_levels": []}}, "states": [{"method": "HSE06", "charge": 2, "stable_for_fermi_levels_eV": [0.0, 2.45], "net_spin_μB": 0, "structure": "One O lies on a 4-fold site of N, with 1 Sn at 2.06 Å and 3 Ga at 2.06 to 2.09 Å. One Sn lies on a 4-fold site of Ga, with 3 N at 2.01 to 2.03 Å and 1 O at 2.06 Å. Those two atoms are 2.06 Å apart.", "energy_eV": {"HSE06": -2429.117}, "of_which_Kumagai_Oba_correction_eV": 0.823, "nearest_atoms": ["O 0.85 -0.49 -0.33", "Sn -0.85 0.49 0.33", "N -2.46 -0.51 -0.35", "N -0.78 2.38 -0.35", "N -0.79 0.45 2.35", "Ga 2.51 0.51 0.36", "Ga 0.81 -2.43 0.36", "Ga 0.82 -0.47 -2.42"]}, {"method": "HSE06", "charge": 1, "stable_for_fermi_levels_eV": null, "net_spin_μB": 1, "structure": "One O lies 0.42 Å from a 4-fold site of N, with 3 Ga at 1.96 Å and 1 Sn at 2.32 Å. One Sn lies on a 4-fold site of Ga, with 3 N at 2.08 to 2.09 Å and 1 O at 2.32 Å. Those two atoms are 2.32 Å apart. Its largest moments, in μB, are 0.31 on Sn, 0.19 on O and 0.12 on N.", "energy_eV": {"HSE06": -2426.588}, "of_which_Kumagai_Oba_correction_eV": 0.248}, {"method": "HSE06", "charge": 0, "stable_for_fermi_levels_eV": [2.45, 3.2], "net_spin_μB": 0, "structure": "One O lies 0.90 Å from a 4-fold site of N, with 3 Ga at 1.88 to 1.91 Å. One Sn lies on a 4-fold site of Ga, with 3 N at 2.13 to 2.14 Å and 1 O at 2.70 Å. Those two atoms are 2.70 Å apart.", "energy_eV": {"HSE06": -2424.225}, "of_which_Kumagai_Oba_correction_eV": 0, "nearest_atoms": ["O 1.09 -0.63 -0.50", "Sn -1.09 0.63 0.50", "Ga 0.45 -0.26 -2.23", "Ga 2.07 0.68 0.48", "Ga 0.44 -2.13 0.48", "N -1.26 2.65 -0.15", "N -2.93 -0.23 -0.15", "N -1.28 0.74 2.63", "N 2.02 -3.07 -0.13", "N 3.67 -0.22 -0.13"], "next_state_found": {"method": "HSE06", "higher_by_eV": {"HSE06": 0.09}, "net_spin_μB": 0, "structure": "One O lies 0.87 Å from a 4-fold site of N, with 4 Ga at 1.92 to 2.29 Å. One Sn lies on a 4-fold site of Ga, with 3 N at 2.13 Å and 1 O at 2.70 Å. Those two atoms are 2.70 Å apart."}}], "search": {"charges_tried": [-2, -1, 0, 1, 2, 3, 4], "r2SCAN_relaxations_in_the_small_cell": 330, "r2SCAN_relaxations_in_the_main_cell": 23, "HSE06_relaxations": 7}, "host_crystal": {"lattice": "relaxed in r²SCAN", "primitive_cell_Å": ["3.1830 0.0000 0.0000", "-1.5915 2.7566 0.0000", "0.0000 0.0000 5.1833"], "atoms_Å": ["Ga 0.0000 1.8377 0.0001", "Ga 1.5915 0.9189 2.5917", "N 0.0000 1.8377 1.9530", "N 1.5915 0.9189 4.5447"], "static_permittivity_in_r2SCAN_xx_yy_zz": [9.6, 9.6, 10.6], "supercells": {"small": {"atoms": 72, "nearest_image_Å": 9.9}, "main": {"atoms": 156, "nearest_image_Å": 12.6, "matrix": [[3, -1, 1], [-2, -3, 2], [1, -2, -2]], "k_point": [0.23, 0.27, 0.25]}, "large": {"atoms": 312, "nearest_image_Å": 16.4}}}, "run_times": ["search of many r²SCAN relaxations, four at a time, in the small cell, 11 runs (72 atoms): 686 to 1,141 s each on 16 vCPUs (AMD EPYC).", "r²SCAN relaxation, in the main cell, 30 runs: 49 to 386 s each on 8 vCPUs (AMD EPYC, Intel Xeon).", "HSE06 band edges, in the primitive cell (4 atoms): 11 s on 32 vCPUs (AMD EPYC).", "r²SCAN band edges, in the primitive cell, 2 runs (4 atoms): 6 to 9 s each on 32 vCPUs (AMD EPYC).", "HSE06 relaxation, in the main cell, 8 runs: 6 to 14 s each on one H100.", "r²SCAN relaxation, in the large cell: 58 s on 32 vCPUs (AMD EPYC).", "r²SCAN relaxation, in the large cell, 2 runs: 6 s each on one H100."]}